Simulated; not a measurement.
{"formula": "Mg2Al2Po5", "space_group": "P-3m1", "property": "refractive index and optical absorption", "method": {"name": "r²SCAN+rVV10 by independent particles, moved to HSE06's gap, without excitons, local fields, phonons or spin–orbit coupling", "program": "dft"}, "notes": ["The remaining notes are on the crystal's structure and ground state.", "Nearly all the compounds of Po from which the hull is built are copies of like elements' compounds, so a missing competing phase is likelier than usual.", "Without spin–orbit coupling, the gap in r²SCAN+rVV10 of a compound of Pb, Bi or Po can be far wider than the real one, as it is in PbTe and Bi₂Te₃.", "With spin–orbit coupling a gap in r²SCAN+rVV10 is usually too narrow, so it needn't be nearer the real one than the gap without."], "caution": "Some of these results are doubtful; see the notes after them.", "values": {"refractive_index_at_589_nm": null, "onset_of_direct_absorption_at_1_per_μm_eV": null}, "structure": {"cell": {"a": 4.353, "c": 17.894}, "sites": [["Mg", "2d", "1/3", "2/3", 0.0998], ["Al", "2d", "1/3", "2/3", 0.6684], ["Po", "1a", 0, 0, 0], ["Po", "2d", "1/3", "2/3", 0.4019], ["Po", "2d", "1/3", "2/3", 0.8146]], "relaxed_in": "r²SCAN+rVV10", "starting_structure": "a calculated one, made by putting other elements into a structure from the Materials Project or the Crystallography Open Database, with its cell estimated from like compounds, by learned potentials and a fit to DFT's volumes"}, "ground_state": {"method": "r²SCAN+rVV10", "program": "dft", "energy_above_hull_meV_per_atom": 42, "magnetic_order": "none"}, "notes_on_the_results": {"notes": ["The unshifted direct gap is under 0.15 eV. The dipoles grow as one over that gap, and a shift doesn't shrink them, so the absorption near the edge can be far too high. So none of the figures in these notes is given as a value.", "Optical spectrum by independent particles, in the DFT code with r²SCAN+rVV10, without excitons, local fields, phonons or spin–orbit coupling. Every transition is moved up by 0.13 eV, which makes the least direct gap 0.27 eV, as in HSE06. The band gap in HSE06 is 0.24 eV, and without phonons nothing is absorbed between the two.", "The transition across r²SCAN+rVV10's least direct gap, at Γ, is allowed: its Kane energy 2|p|²/m is 1.41 eV, as a mean over polarisations (2.1 across c and 0.00 along c). That is summed over the 2 transitions within about 0.03 eV of the lowest.", "Averaged over polarisations, absorption reaches 1 per μm (10⁴ cm⁻¹) at 1.22 eV, which is 0.98 eV above the band gap of 0.24 eV, and 10 per μm at 2.12 eV. At 589 nm (2.10 eV) it is 9.7 per μm. Direct absorption that is under 1 per μm, but can still matter in a thick piece, begins at the least direct gap of 0.27 eV.", "Some polarisation reaches 1 per μm at 0.36 eV, and each has done so by 1.05 eV. But they don't all reach it at once until 1.30 eV, so no spread is given. By axis, it is first reached at 0.36 eV across c and 1.04 eV along c.", "Up to 7 eV, the mean ε₂, smoothed by 0.1 eV, has peaks of 0.91 at 0.4 eV and 18 at 4.0 eV.", "With the ions held, the mean permittivity is 10.12 in the static limit, for a long-wave index of 3.18 and a birefringence of 0.098. At 589 nm the mean refractive index is 3.62 (3.44 across c and 3.95 along c), with a birefringence of 0.509. That photon's energy lies above the direct gap, so the index there is the real part of a complex one, and can change fast with the wavelength. The mean index doesn't rise from 656 nm to 486, where it is 3.55 and 3.54, so it has no Abbe number.", "Sunlight (AM1.5G) offers 69.0 mA/cm² above the band gap of 0.24 eV, of which a film 500 nm thick on a mirror, with no reflection at its front, absorbs 50.9. With only the radiative loss of a perfect absorber with that gap, the film's efficiency would be 1.8%.", "The shift exceeds the gap that it corrects, so the strength of the absorption near the edge is uncertain. Local fields would lower the index and the absorption most for light polarised perpendicular to its layers. With Po, spin–orbit coupling could lower the edge by anything from almost nothing to about 1.2 eV, and no value from this spectrum is corrected for that. If p, d or f levels of Po form a band edge, spin–orbit coupling mixes them, which can shrink the spread between polarisations."], "on_the_method": {"known_error": "Our tests don't cover a spectrum that fails its checks."}}, "run_times": {"this_property": ["HSE06 single point with band energies, 3 runs (9 atoms, 72 k-points): from 59 s (bands at 1 k-point) to 2.0 min (bands at 4 k-points) on 16 vCPUs (AMD EPYC), summing to 4.3 min.", "r²SCAN+rVV10 single point with independent-particle optics, 2 runs (9 atoms, 144 k-points): 44 s (1 k-point for the optics, 13 empty bands) and 7.5 min (52 empty bands, k·p interpolation between the k-points) on 4 vCPUs (Intel Xeon).", "Together these used 1.7 vCPU-hours."]}}